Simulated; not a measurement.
{"subject": "In₂O₃ with Si on 1.56% of the In sites (4.8×10²⁰ cm⁻³)", "series": ["Dopants on 1.56% of the In sites of In₂O₃ (4.8×10²⁰ cm⁻³)", "Si on In in In₂O₃"], "host": {"name": "In₂O₃", "space_group": "Ia-3", "conventional_vectors_ang": {"a": [0.0, 0.0, -10.157], "b": [0.0, 10.157, 0.0], "c": [10.157, 0.0, 0.0]}, "about": "Its lattice was relaxed beforehand in our DFT code, with r²SCAN.", "conduction_edge_at": "Γ", "valence_edge_at": "0.19 of the way from Γ to H"}, "cell": {"about": "One neutral dopant in a periodic cell with the undoped lattice, so the dopants form an ordered array, all of them substitutional, with no pairs, clusters or compensating defects. It doesn't show whether so much can be dissolved, or how much of it would be active in a real sample. In particular, one neutral dopant can't form a negative DX centre by taking another's electron.", "formula": "In63O96Si", "nearest_dopants_apart_ang": 14.4, "vectors_ang": [[0.0, 10.157, 10.157], [10.157, 0.0, 10.157], [10.157, 10.157, 0.0]]}, "structure": {"method": "r²SCAN in VASP 6.6.1 (our patched build), on a k-mesh of 3×3×3, through Γ, with our own optimiser. PBEsol first relaxed 12 starts with no symmetry in a cell of 80 atoms: the dopant on each of the 2 distinct sites, and on the best one or two, with its neighbours moved out or in, with a bond broken in either of two ways, and shaken. r²SCAN then relaxed the lowest few there, each with the symmetry that it nearly had, and the best once more with no symmetry and a bond stretched. The lowest, and up to three others that might be lower at this concentration, were then relaxed in this cell. A form with less symmetry is taken only if it's lower by about 0.03 eV. In r²SCAN, a dopant whose valence differs from the replaced atom's began with a moment, and unless one is given lost it, or was lower without it. A hybrid's own relaxation, which wasn't run, might trap a carrier that this leaves free.", "site": "In 8b, beside 6 O", "point_group": "-3", "keeps_the_site's_symmetry": true, "dopant's_move_ang": 0.0, "bonds_ang": ["O 1.861", "O 1.861", "O 1.861", "O 1.861", "O 1.861", "O 1.861"], "the_replaced_atom's_bonds_ang": ["O 2.183", "O 2.183", "O 2.183", "O 2.183", "O 2.183", "O 2.183"], "atoms_near_the_dopant_ang": ["Si 0.000 0.000 0.000", "O 1.212 1.213 -0.724", "O -1.212 -1.213 0.724", "O 0.724 -1.212 -1.213", "O 1.213 -0.725 1.212", "O -0.725 1.212 1.212", "O -1.213 0.724 -1.212", "In 2.136 0.040 -2.484", "In -0.040 2.484 -2.136", "In -2.136 -0.040 2.484", "In 0.040 -2.484 2.136", "In -2.484 2.136 0.040", "In 2.484 -2.136 -0.040", "In 2.503 2.854 0.031", "In -2.503 -2.854 -0.031", "In 0.031 2.503 2.854", "In 2.854 0.031 2.503", "In -2.854 -0.031 -2.503", "In -0.031 -2.503 -2.854", "O 3.666 1.352 0.950", "O -3.666 -1.352 -0.950", "O -0.950 -3.666 -1.352", "O 1.352 0.950 3.666", "O 0.950 3.665 1.352", "O -1.352 -0.950 -3.666", "O 0.960 1.427 -3.665", "O 3.665 -0.960 -1.427", "O -0.960 -1.427 3.665", "O -3.665 0.960 1.427", "O 1.427 -3.665 0.960", "O -1.428 3.665 -0.960"], "other_forms": [{"energy_over_it_eV": 0.1, "site": "In 24d, beside 6 O", "point_group": "2", "keeps_the_site's_symmetry": true, "dopant's_move_ang": 0.31, "bonds_ang": ["O 1.692", "O 1.692", "O 1.696", "O 1.696", "O 2.684", "O 2.684"]}], "notes": ["Another site or form lies close, and the other methods might prefer it."]}, "lattice_strain": {"method": "r²SCAN in VASP 6.6.1 (our patched build): the doped cell's stress, less the undoped cell's and corrected for the plane waves' cutoff and the forces left on its atoms, over the host's stiffness. This is the strain that would free the cell, to first order, averaged over the dopant's orientations. It includes the free carriers' own effect. The bands below are at the undoped lattice, and the gap's further change is the undoped host's under this strain, in r²SCAN.", "known_error": "Against measured lattices, for 17 dopants in Si, Ge, diamond, GaAs, GaSb and two oxides, the median error in the strain over the dopants' density was 0.25 Å³, or 9%, with every sign right, which passed our check. In those oxides, Nb's in SrTiO₃ was 1% too large, and Sn's in In₂O₃ 37% too small. It has no layered host.", "mean_linear_strain_percent": -0.174, "linear_strain_over_the_dopants'_density_ang3": -3.65, "gap's_further_change_eV": 0.03}, "bands": {"method": "Each method is a self-consistent run in VASP 6.6.1 (our patched build) on the structure above, with a Gaussian smearing of 0.08 eV and no spin–orbit coupling. Our own script unfolds its orbitals by projecting them on the host's Bloch states. A doped cell's band edge is where most of the weight of the host's edge state has gone, so the dopant's own states may lie in the gap beyond it. Where the dopant splits degenerate states, an edge or valley is the mean of those that fold onto one k-point of the cell. Changes are from the same cell with no dopant, and an edge's own shift is against the mean potential at the cores of the host's atoms beyond the dopant's neighbours. A share on an atom is that of the weight within all the atoms' spheres. Carriers count as free where over half of their orbital (or 35%, if that gives a whole number of them) lies on the host's few states nearest the edge, or nearly all on its nearest dozen, and the edge itself holds some. Two filled orbitals that share one such state evenly count as one. The plane waves reach 430 eV, with the PAW files In_d_GW, O_GW and Si_GW. The undoped host's Fermi surface for that many carriers comes from fine k-meshes of its primitive cell, in the same method, at 0 K, and gives the rigid bands' values. The unfolded band's shift and slope at one pair of k-points then give the values with the dopant, and those with the same carriers in a uniform background in its place. Those points lie away from the array's Bragg planes, on HSE06's surface for the nearest of 0.5, 1, 2 or 3 carriers in the cell. An ordered array also slows an orbital just by mixing in the host's states that it folds nearby, as a random alloy wouldn't. So the slope is divided by that which the same mixture of up to 14 of the nearest would have in the rigid bands. The Fermi level and the edges keep the array's repulsion between those states, except among nearly level ones, whose mean is taken. The optical mass is ne²/ε₀ωp², with ωp unscreened, so a measured plasma edge lies lower by about √ε∞. It has no enhancement by phonons. None of these functionals has the carriers' dynamical screening, which narrows a real doped crystal's gap, and only the hybrid has part of their exchange. The absorption edge is the lowest vertical transition that the carriers don't block, whether or not it's allowed, with no excitons or band tails. The band that holds no carriers is taken to shift as its edge does. The array folds host states near the conduction edge onto each other, and the dopant's self-consistent potential mixes them. The scattering potential is the root-mean-square matrix element between those that first become nearly level, about 0.99 eV from the edge and 0.54 Å⁻¹ apart, times the cell's volume. Where a second band is nearly level at the same wavevector, the mean includes the element with it too, which may be zero by symmetry. In the Born approximation the rate of scattering between them goes as its square. It isn't a mobility, and says nothing of scattering between other states. It's left out where the dopant mixes them strongly with further levels.", "known_error": "The masses missed our check against measured plasma energies: for 10 pairs of host and dopant, HSE06's median error was 32%, and the meta-GGAs' 19 to 34%. In HSE06, Mo in In₂O₃ got no mass, and counts as a miss. P in Ge was within 1%, Sn in In₂O₃ about 10% too light, C in GaAs 45% too heavy, and Nb in SrTiO₃ 65% too light. Two labs' masses for Al in ZnO themselves differ by a factor of 1.8. The rise of the absorption edge, or of the Fermi level over the valence edge, missed our check: for 10 donors in oxides and GaN, HSE06's was always above the measured one, by a median of 0.24 eV, or 82%, and the meta-GGAs' by 0.23 to 0.29 eV. It had the right order in 39 of the 41 pairs of one lab's samples that differ by over 0.05 eV. The gap's narrowing by carriers missed our check: for Si in β-Ga₂O₃ and Zn in GaAs, HSE06 gave only about 12% of that inferred from measurements, and the meta-GGAs about 5%. In our tests on F in ZnO and Al in Si, a cutoff of 620 eV with finer grids moved the meta-GGAs' change of gap, Fermi level and mass by at most 1%. For Al in 54 atoms of Si, a finer k-mesh moved HSE06's by 3%, 1% and under 1%. The array's shape matters. For 147 dopants in two shapes of cell, scaled to one concentration, r²SCAN's change of gap differed by a median of 0.012 eV (28% of it), and for one in ten by over 0.04 eV, or more than its own size. Between two shapes of cell, for 120 donors and acceptors in r²SCAN, the dopant's effect on the Fermi level differed by a median of 0.006 eV (2% of its depth), and for one in ten by over 0.04 eV (9%). Its effect on the mass differed by under 4% of the mass for nine in ten.", "r²SCAN, a meta-GGA": {"k_mesh": "3×3×3, through Γ", "spin": "It was run without spin.", "outcome": "Each dopant gives 1 free electron to the host's conduction band, or 4.8×10²⁰ cm⁻³.", "undoped_gap_eV": 1.647, "gap_change_eV": -0.046, "conduction_edge": {"shift_eV": -0.039, "weight_kept_percent": 99, "on_the_dopant_percent": 0.5}, "valence_edge": {"shift_eV": 0.007, "weight_kept_percent": 92, "on_the_dopant_percent": 0.0}, "free_electrons": {"with_the_dopant": {"fermi_level_above_the_conduction_edge_eV": 0.845, "fermi_level_above_the_valence_edge_eV": 2.447, "absorption_edge's_rise_eV": 0.804, "optical_mass_in_electron_masses": 0.33, "unscreened_plasma_energy_eV": 1.41}, "undoped_in_a_uniform_background": {"gap_change_eV": -0.009, "fermi_level_above_the_conduction_edge_eV": 0.846, "absorption_edge's_rise_eV": 0.842, "optical_mass_in_electron_masses": 0.328, "unscreened_plasma_energy_eV": 1.42}, "undoped_with_rigid_bands": {"fermi_level_above_the_conduction_edge_eV": 0.845, "absorption_edge's_rise_eV": 0.849, "optical_mass_in_electron_masses": 0.329, "unscreened_plasma_energy_eV": 1.42, "states_at_the_fermi_level_per_eV_cm3": 1.1e+21}, "rigid_bands'_change_with_spin_orbit_coupling": {"fermi_level's_depth_eV": -0.001, "optical_mass_percent": 0}}, "band_at_the_fermi_surface": {"slope_over_the_undoped_band's": 1.0, "with_only_the_seven_nearest_put_down_to_the_array": 1.0, "with_the_array's_own_slowing": 1.0, "weight_kept_percent": 98, "on_the_dopant_percent": 0.4, "on_the_replaced_atom_when_undoped_percent": 0.9}, "scattering_potential_for_electrons_eV_ang3": 8.0}, "TASK, a meta-GGA made for band gaps": {"k_mesh": "3×3×3, through Γ", "spin": "It was run without spin.", "outcome": "Each dopant gives 1 free electron to the host's conduction band, or 4.8×10²⁰ cm⁻³.", "undoped_gap_eV": 2.666, "gap_change_eV": -0.064, "conduction_edge": {"shift_eV": -0.055, "weight_kept_percent": 99, "on_the_dopant_percent": 0.5}, "valence_edge": {"shift_eV": 0.009, "weight_kept_percent": 92, "on_the_dopant_percent": 0.0}, "free_electrons": {"with_the_dopant": {"fermi_level_above_the_conduction_edge_eV": 0.759, "fermi_level_above_the_valence_edge_eV": 3.36, "absorption_edge's_rise_eV": 0.701, "optical_mass_in_electron_masses": 0.346, "unscreened_plasma_energy_eV": 1.38}, "undoped_in_a_uniform_background": {"gap_change_eV": -0.025, "fermi_level_above_the_conduction_edge_eV": 0.761, "absorption_edge's_rise_eV": 0.742, "optical_mass_in_electron_masses": 0.344, "unscreened_plasma_energy_eV": 1.38}, "undoped_with_rigid_bands": {"fermi_level_above_the_conduction_edge_eV": 0.758, "absorption_edge's_rise_eV": 0.764, "optical_mass_in_electron_masses": 0.345, "unscreened_plasma_energy_eV": 1.38, "states_at_the_fermi_level_per_eV_cm3": 1.1e+21}}, "band_at_the_fermi_surface": {"slope_over_the_undoped_band's": 1.0, "with_only_the_seven_nearest_put_down_to_the_array": 1.0, "with_the_array's_own_slowing": 1.0, "weight_kept_percent": 99, "on_the_dopant_percent": 0.4, "on_the_replaced_atom_when_undoped_percent": 0.9}, "scattering_potential_for_electrons_eV_ang3": 7.0}, "LAK, a meta-GGA made for gaps and bonding": {"k_mesh": "3×3×3, through Γ", "spin": "It was run without spin.", "outcome": "Each dopant gives 1 free electron to the host's conduction band, or 4.8×10²⁰ cm⁻³.", "undoped_gap_eV": 1.917, "gap_change_eV": -0.048, "conduction_edge": {"shift_eV": -0.038, "weight_kept_percent": 99, "on_the_dopant_percent": 0.5}, "valence_edge": {"shift_eV": 0.009, "weight_kept_percent": 92, "on_the_dopant_percent": 0.0}, "free_electrons": {"with_the_dopant": {"fermi_level_above_the_conduction_edge_eV": 0.814, "fermi_level_above_the_valence_edge_eV": 2.682, "absorption_edge's_rise_eV": 0.769, "optical_mass_in_electron_masses": 0.335, "unscreened_plasma_energy_eV": 1.4}, "undoped_in_a_uniform_background": {"gap_change_eV": -0.002, "fermi_level_above_the_conduction_edge_eV": 0.814, "absorption_edge's_rise_eV": 0.815, "optical_mass_in_electron_masses": 0.334, "unscreened_plasma_energy_eV": 1.4}, "undoped_with_rigid_bands": {"fermi_level_above_the_conduction_edge_eV": 0.813, "absorption_edge's_rise_eV": 0.817, "optical_mass_in_electron_masses": 0.334, "unscreened_plasma_energy_eV": 1.4, "states_at_the_fermi_level_per_eV_cm3": 1.1e+21}}, "band_at_the_fermi_surface": {"slope_over_the_undoped_band's": 1.0, "with_only_the_seven_nearest_put_down_to_the_array": 1.0, "with_the_array's_own_slowing": 1.0, "weight_kept_percent": 98, "on_the_dopant_percent": 0.5, "on_the_replaced_atom_when_undoped_percent": 1.0}, "scattering_potential_for_electrons_eV_ang3": 5.0}, "no_result": {"HSE06": "It wasn't run in this cell."}, "agreement": "The methods agree on the number of free carriers. At the undoped lattice the gap narrows in r²SCAN, TASK and LAK. Against the rigid bands', the optical mass changes by no more than 8% in r²SCAN, TASK and LAK."}, "run_times": ["PBEsol relaxation of a doped cell in VASP, 12 runs (80 atoms): 560 to 1,882 s each on 8 vCPUs (AMD EPYC, Intel Xeon).", "r²SCAN relaxation of a doped cell in VASP, 12 runs (80 to 160 atoms): 596 to 16,476 s each on 32 vCPUs (AMD EPYC, Intel Xeon).", "r²SCAN bands of the doped cell in VASP (160 atoms): 5,759 s on 32 vCPUs (AMD EPYC).", "r²SCAN bands of the undoped cell in VASP (160 atoms): 5,321 s on 32 vCPUs (Intel Xeon).", "r²SCAN bands of the undoped cell with carriers in a uniform background in VASP (160 atoms): 2,669 s on 32 vCPUs (Intel Xeon).", "TASK bands of the doped cell in VASP (160 atoms): 7,424 s on 32 vCPUs (AMD EPYC).", "TASK bands of the undoped cell in VASP (160 atoms): 5,901 s on 32 vCPUs (AMD EPYC).", "TASK bands of the undoped cell with carriers in a uniform background in VASP (160 atoms): 4,263 s on 32 vCPUs (Intel Xeon).", "LAK bands of the doped cell in VASP (160 atoms): 6,616 s on 32 vCPUs (AMD EPYC).", "LAK bands of the undoped cell in VASP (160 atoms): 6,269 s on 32 vCPUs (AMD EPYC).", "LAK bands of the undoped cell with carriers in a uniform background in VASP (160 atoms): 4,341 s on 32 vCPUs (AMD EPYC).", "r²SCAN stress of the doped cell in VASP (160 atoms): 8,229 s on 32 vCPUs (AMD EPYC).", "r²SCAN stress of the undoped cell in VASP (160 atoms): 5,708 s on 32 vCPUs (Intel Xeon)."]}